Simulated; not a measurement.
{"formula": "Na3Tm2InSe6", "space_group": "C2/m", "property": "point defect", "of": {"defect": "N on Se's site", "site": ["Se", "4i", 0.247, 0, 0.7281]}, "method": {"name": "HSE06 supercell at one k-point, with the atoms held where r²SCAN+rVV10 left them after a search in PBEsol, and corrected for its size", "program": "VASP 6.6.1, with our DFT code for the band gap and the permittivities, and pydefect 0.10.1 for the correction", "known_error": "Only two deep acceptors' levels were checked, which were 0.06 and 0.13 eV deeper than measured; it binds localised holes less deeply than our study in r²SCAN, by up to 2 eV in the widest gaps."}, "notes": ["Charges from +1 to −1 were calculated, in a supercell of 48 atoms whose images lie 10.8 Å apart. There, at one mean-value k-point, away from Γ, VASP relaxed eleven defect structures with PBEsol, and then, with r²SCAN+rVV10, the best at each charge that the defect held. A relaxation stops, often at its first step in the second functional, once it is predicted to gain under 4 meV more in the first or 8 meV in the second, and that gain is counted. One that runs out of steps may have up to 50 meV left. The size correction (after Kumagai and Oba) uses a static permittivity of 9.2 to 16.6 by axis. Of two sites it is on the one that is lowest at a charge of −1, by 0.02 eV in PBEsol. Its other charges were started only there, and on another site its levels may differ.", "Only the nearest neighbours are listed, so longer bonds may be left out.", "The remaining notes are on the crystal's structure and ground state.", "Tm is calculated as trivalent, with its 4f electrons held in the core, so their moment and levels are left out. Its PAW file is pslibrary's, regenerated with an added f projector that was set by agreement with VASP.", "Tm's empty 4f level may really lie below the conduction band, and narrow the gap.", "The gap in r²SCAN+rVV10 is typically 20 to 30% too narrow, by our tests."], "caution": "Some of these results are doubtful; see the notes after them.", "structure": {"cell": {"a": 6.973, "b": 12.076, "c": 7.272, "beta": 108.61}, "sites": [["Na", "2a", 0, 0, 0], ["Na", "4g", 0, 0.3342, 0], ["Tm", "4h", 0, 0.1667, 0.5], ["In", "2d", 0, 0.5, 0.5], ["Se", "4i", 0.247, 0, 0.7281], ["Se", "8j", 0.2409, 0.3353, 0.7289]], "relaxed_in": "r²SCAN+rVV10", "starting_structure": "a calculated one from the Alexandria database"}, "values": {"host_band_gap_eV": 2.21, "stable_charges": [1, -1], "further_charges_may_be_stable": true, "transition_levels": [{"charges": "+1/-1", "above_valence_band_eV": 0.5, "below_conduction_band_eV": 1.71}]}, "ground_state": {"method": "r²SCAN+rVV10", "program": "our DFT code", "energy_above_hull_meV_per_atom": 19, "magnetic_order_without_4f_moments": "none"}, "notes_on_the_results": {"notes": ["VASP then ran HSE06 on three of the defect's structures and on the perfect cell, with the atoms held. Those are the states that were stable in r²SCAN or might become so, and the hybrid hasn't tested any other charge. The valence-band top is the perfect cell's highest level, moved by r²SCAN's step from its k-point to the true top, and the gap of 2.2 eV is HSE06's by our DFT code. The 4f electrons of Tm are held in the core, so any band edge, level or trapping that they would bring is left out.", "As the Fermi level rises through the gap, the defect's charge goes from +1 to −1. (+1/−1) lies 0.50 eV above the valence-band top and 1.71 eV below the conduction-band bottom. It takes more than one electron at once (negative U), and there the charge 0 lies 0.44 eV higher by a hydrogen-like estimate.", "Counting from the valence-band top, the study from r²SCAN+rVV10's energies, in the same gap, has (+1/0) unsettled at 0.20 eV; (0/−1) at 0.43 eV. That study's energy at a charge of 0 isn't plain r²SCAN's, whose self-interaction tends to spread a carrier. The trapped hole's energy is taken from its orbital, as calculated in the same structure without that carrier.", "At a charge of −1, it has 2 Tm at 2.16 Å, 1 In at 2.22 Å and 1 Na at 3.18 Å, where Se had 1 In at 2.78 Å, 2 Tm at 2.82 Å and 3 Na at 2.97 to 3.01 Å (of which 2 Na are now 3.26 to 3.31 Å away), and lies 0.6 Å off the site. At a charge of +1, it has 1 Se at 2.03 Å, 1 In at 2.24 Å and 2 Tm at 2.28 to 2.42 Å, where Se had 1 In at 2.78 Å, 2 Tm at 2.82 Å and 3 Na at 2.97 to 3.01 Å (of which 3 Na are now 3.89 to 4.51 Å away), and lies 1.6 Å off the site.", "In HSE06 some of the charge is in a band at a charge of 0, so that state is left out.", "With self-interaction taken out, the study in r²SCAN traps a hole 0.43 eV from the valence-band top, at a charge of 0. Methods can differ by half an eV or more on such a carrier, even on one structure.", "A charge of 0 came out stable in r²SCAN, and here its energy is only an estimate, so the level that skips it may be false."]}, "run_times": {"this_property": ["Our DFT code, r²SCAN single point, 2 runs (12 atoms): 21 s (32 k-points) and 47 s (135 k-points) on 4 vCPUs (Intel Xeon).", "Our DFT code, r²SCAN single point with band energies (12 atoms, 32 k-points, bands at 84 k-points): 12 s on 16 vCPUs (AMD EPYC).", "Our DFT code, r²SCAN single point with band energies, 3 runs (12 atoms): from 13 s (32 k-points, bands at 11 k-points) to 25 s (84 k-points, bands at 4 k-points) on 4 vCPUs (Intel Xeon), summing to 57 s.", "Our DFT code, HSE06 single point with band energies (12 atoms, 36 k-points, bands at 2 k-points): 97 s on 16 vCPUs (AMD EPYC).", "Our DFT code, r²SCAN DFPT Γ-point phonons, permittivity and Born charges with their ground state (12 atoms, 60 k-points, 320-point k-mesh for the field's response in a reduced basis): 15 min on 16 vCPUs (Intel Xeon).", "pydefect, finite-size charge corrections, 21 runs: 1 to 3 s each on 4 vCPUs (AMD EPYC), summing to 41 s.", "Its runs, timed or not, include those on the perfect crystal, and the semilocal search for the defect's structures."]}}